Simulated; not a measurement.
{"formula": "Zr2PbC", "space_group": "P6_3/mmc", "property": "surface energy and work function", "of": {"face": "(1 0 -1 0)", "termination": "Pb (out of Zr2Pb), with 2 Zr (out of Zr2Pb) at 0.98 Å and 2 C at 1.97 Å beneath it as cut"}, "method": {"name": "r²SCAN on a slab", "program": "dft", "known_error": "In our r²SCAN tests, work functions were 0.2 eV too low on average and up to 0.7 (37 faces of 16 crystals), and five elements' mean surface energies within 21% of measurement; compounds' are untested."}, "notes": ["The surface stress is rough: in our test on one face of a metal, it went from 0.8 to 1.9 N/m with the mesh and the thickness.", "The cut isn't flat, but goes round some atoms.", "The cut breaks 23.7 Zr–Zr (3.14 to 3.41 Å), 7.9 Pb–Pb (3.41 Å), 7.9 Zr–C (2.32 Å) and 7.9 Zr–Pb (3.18 Å) bonds per nm², for the two new faces together.", "The slab is bare and stoichiometric. A learned potential (PET-OMat) chose its cut and starting positions, from which r²SCAN relaxed it. A reconstruction may have been missed, and no other thickness was tried.", "The values leave out spin–orbit coupling."], "structure": {"cell": {"a": 3.407, "c": 14.862}, "sites": [["Zr", "4f", "1/3", "2/3", 0.5821], ["Pb", "2c", "1/3", "2/3", 0.25], ["C", "2a", 0, 0, 0]], "relaxed_in": "r²SCAN", "starting_structure": "a calculated one from the Materials Project", "slab": {"atoms": 32, "thickness_A": 11.8, "surface_cell": {"a": 3.41, "b": 14.86, "gamma": 90.0}}}, "values": {"surface_energy_J_per_m2": 1.48, "work_function_eV": 3.63, "tensile_surface_stress_averaged_over_directions_N_per_m": 1.7, "outer_atoms_move_out_from_slab_middle_A": {"Pb": 0.06}}, "ground_state": {"method": "r²SCAN", "program": "dft", "energy_above_hull_meV_per_atom": 0, "magnetic_order": "none"}, "run_times": {"this_property": ["The learned potential PET-OMat, first guess at the structure, which DFT may not use (8 atoms): 8 s on 4 vCPUs (Intel Xeon).", "The learned potential PET-OMat, screening and relaxations of candidate slabs, 3 runs (at most 112 atoms): from 42 s (1 face) to 2.6 min (14 faces) on 16 vCPUs, summing to 4.4 min.", "r²SCAN relaxation in a fixed cell, 2 runs (cell with vacuum): 20 s (8 atoms, 121 k-points, 4 steps) and 3.5 min (32 atoms, 33 k-points, 5 steps) on 4 vCPUs (Intel Xeon).", "r²SCAN single point, 5 runs: from 15 s (8 atoms, 1,280 k-points) to 1.8 min (32 atoms, 64 k-points, cell with vacuum) on 4 vCPUs, summing to 4.3 min.", "r²SCAN relaxation in a fixed cell (32 atoms, 33 k-points, cell with vacuum, 5 steps): 35 s on 16 vCPUs (AMD EPYC 9R45).", "r²SCAN single point (32 atoms, 64 k-points, cell with vacuum): 10 min on 4 vCPUs (Intel Xeon Platinum 8259CL).", "Together these used 2.6 vCPU-hours.", "These runs were for 3 cuts of its faces together."]}}